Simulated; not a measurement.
{"formula": "LaPd3PtB", "space_group": "P6/mmm", "property": "orbital make-up of the electronic states", "method": {"name": "r²SCAN, with Löwdin's projections of the states", "program": "our DFT code", "known_error": "In our tests on 61 crystals, our DFT code and VASP agreed within 0.05 eV on a centre and 1 point on a share nine times in ten, but another choice of orbitals often changes a share by 10 to 60% of itself, and typically moves a centre by 0.1 eV, or by 0.3 for an early metal's d and 0.7 for a metal's p."}, "notes": ["Our DFT code projects the states on free atoms' orbitals, made orthogonal by Löwdin's method, and our own script averages over energy, so counts and shares are approximate.", "A shell's centre is the mean energy of the middle 80% of its filled states, over all its element's atoms, and its marks are the means around their 10% and 90% points. Its count includes its share of the bonds, so a formally empty shell has one too.", "Energies are from the Fermi level, and states are counted down to −12 eV, or −17 for La 5d and B 2p. A shell may have gaps between its marks, so its centre is a mean and needn't be a level. Weight in a distant band can pull a mark far out, and the centre too.", "Densities of states are of both spins, and are converged to about 5%, except beside narrow peaks and in dips. Those at the Fermi level are averaged over about 0.1 eV, so beside a steep edge they take in its tail.", "The rest of the states lies in shells that aren't named, such as most elements' outer s, or in no orbital, as between the atoms. Most metals' empty p shells aren't projected on, so their neighbours' counts and shares take in part of that weight.", "The d shell of La is wide enough to take in part of the neighbours' states, so its weight in the filled states and at the Fermi level can be too high.", "The f shell of La is empty in the free atom, so its count is mixed in from other states, and its weight in the filled states and at the Fermi level depends much on the projection.", "These states are calculated without spin–orbit coupling, which would split Pt 5d."], "structure": {"cell": {"a": 5.477, "c": 7.64}, "sites": [["La", "1a", 0, 0, 0], ["La", "1b", 0, 0, 0.5], ["Pd", "6i", 0.5, 0, 0.303], ["Pt", "2c", "1/3", "2/3", 0], ["B", "2d", "1/3", "2/3", 0.5]], "relaxed_in": "r²SCAN", "starting_structure": "a calculated one from the Open Quantum Materials Database"}, "values": {"filled_shells": {"La 5d": {"electrons_per_atom": 1.9, "centre_eV": -3.26, "lower_mark_eV": -6.3, "upper_mark_eV": -0.7}, "La 4f": {"electrons_per_atom": 0.2, "centre_eV": -2.55, "lower_mark_eV": -5.0, "upper_mark_eV": -0.6}, "Pd 4d": {"electrons_per_atom": 9.1, "centre_eV": -3.82, "lower_mark_eV": -5.8, "upper_mark_eV": -1.9}, "Pt 5d": {"electrons_per_atom": 9.1, "centre_eV": -2.55, "lower_mark_eV": -4.5, "upper_mark_eV": -1.1}, "B 2p": {"electrons_per_atom": 2.4, "centre_eV": -4.57, "lower_mark_eV": -6.6, "upper_mark_eV": -0.9}}, "states_at_the_fermi_level_per_eV_per_atom": 0.28, "mean_states_per_eV_per_atom_in_ranges_from_the_fermi_level": {"−1.5 to 0 eV": 0.62, "−0.3 to 0 eV": 0.27, "0 to 0.3 eV": 0.39, "0 to 1.5 eV": 0.5}, "shares_at_the_fermi_level_percent": {"Pd 4d": 27, "La 5d": 20, "B 2p": 16, "Pt 5d": 11, "La 4f": 2, "the rest": 24}, "states_at_the_fermi_level_per_eV_per_atom_of_its_element": {"La 5d": 0.34, "La 4f": 0.042, "Pd 4d": 0.15, "Pt 5d": 0.19, "B 2p": 0.28}}, "ground_state": {"method": "r²SCAN", "program": "our DFT code", "energy_above_hull_meV_per_atom": 34, "magnetic_order": "none"}, "notes_on_the_results": {"notes": ["Within 1.5 eV of the Fermi level the density of states, per eV and atom and averaged over about 0.1 eV, is highest (1.43) at −1.05 eV. Within 1.5 eV of the Fermi level it is lowest (0.23) at −0.40 eV."]}, "run_times": {"this_property": ["Our DFT code, r²SCAN single point with density of states (12 atoms, 320 k-points, 1,764-point k-mesh for the density of states): 17 s on 16 vCPUs (Intel Xeon)."]}}